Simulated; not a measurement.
{"formula": "NiIrS4", "space_group": "P2_1/c", "property": "electric field gradients and quadrupole couplings", "method": {"name": "r²SCAN", "program": "our DFT code", "known_error": "These runs use our DFT code's usual PAW data, as the ground state did."}, "notes": ["The gradients are for atoms at rest. Vzz is the tensor's principal value of largest size. A coupling is the size of eQVzz/h, for the isotope's tabulated quadrupole moment Q (Stone, IAEA, INDC(NDS)-0833, 2021). A site's number counts its element's sites in the structure's order.", "Spin–orbit coupling is left out, which can move the gradients at and beside Ir. In our tests it moved some heavy elements' by next to nothing, and Bi's in Bi₂Se₃ by over half.", "The remaining notes are on the crystal's structure and ground state.", "r²SCAN can give a metal moments that are too large, or that the real one lacks, and can choose the wrong order."], "caution": "Some of these results are doubtful; see the notes after them.", "values": {"sites": {"Ni": {"Vzz_1e21_V_per_m2": 2.67, "asymmetry": 0.8, "isotope": "61Ni", "quadrupole_coupling_size_MHz": 10.4, "highest_NQR_line_MHz": 5.75}, "Ir": {"Vzz_1e21_V_per_m2": 6.22, "asymmetry": 0.98, "isotope": "191Ir", "quadrupole_coupling_size_MHz": 123, "highest_NQR_line_MHz": 70.6}, "S1": {"Vzz_1e21_V_per_m2": 18.4, "asymmetry": 0.44, "isotope": "33S", "quadrupole_coupling_size_MHz": 30.9, "highest_NQR_line_MHz": 16.0}, "S2": {"Vzz_1e21_V_per_m2": -4.31, "asymmetry": 0.76, "isotope": "33S", "quadrupole_coupling_size_MHz": 7.23, "highest_NQR_line_MHz": 3.95}}}, "structure": {"cell": {"a": 5.647, "b": 5.706, "c": 5.761, "beta": 88.29}, "sites": [["Ni", "2a", 0, 0, 0], ["Ir", "2d", 0.5, 0, 0.5], ["S", "4e", 0.1127, 0.1086, 0.396], ["S", "4e", 0.3742, 0.6283, 0.3695]], "relaxed_in": "r²SCAN", "starting_structure": "a calculated one from the Alexandria database"}, "ground_state": {"method": "r²SCAN", "program": "our DFT code", "energy_above_hull_meV_per_atom": 73, "magnetic_order": "antiferromagnetic"}, "notes_on_the_results": {"notes": ["By Löwdin's projections in our DFT code, Ir's d orbitals hold 7.82 electrons, and dxy + dx²−y² − (dxz + dyz)/2 − dz² is +0.04, with z along the axis of Vzz. These counts move charge from anions to cations, so they compare only between sites with like neighbours, and to about 0.03 electron. A positive imbalance makes Vzz more positive, but uneven p orbitals, which aren't counted, often outweigh it.", "The gradient at Ir is less sure than the known error says.", "The gradient at Ni is less sure than the known error says. In our repeats of gradients over 0.3 × 10²¹ V/m² that passed our other checks, our DFT code's and VASP's sizes differed by over a quarter at 17 of 48 sites of Ni, against 4% of the sites of most other elements.", "At Ni, S1 and S2, a coarser mesh of k-points may change the gradient by up to a quarter, or by 0.04 × 10²¹ V/m² where it is small.", "The gradients are those of the magnetic state, whose order, uneven filling of the orbitals or slight distortion can give a site a gradient or an asymmetry that the structure's symmetry forbids. Where it makes a site's atoms differ, the largest is given. Vzz runs from ±5.43 to 6.22 at Ir, from +2.58 to +2.67 at Ni and from −4.31 to −4.09 at S2. An NQR line leaves out the hyperfine field of that order, which would split it.", "Where the asymmetry is near 1, Vzz's sign and axis say little.", "The remaining notes are on the crystal's structure and ground state.", "The ground state's bands, in r²SCAN, touch or overlap only slightly, and that functional can close a real gap."]}, "run_times": {"this_property": ["Our DFT code, r²SCAN single point with electric field gradients (24 atoms, 512 k-points, spin-polarised): 8.4 min on 16 vCPUs (Intel Xeon).", "Our DFT code, r²SCAN single point with electric field gradients on a coarser k-mesh as a check (24 atoms, 240 k-points, spin-polarised): 2.6 min on 16 vCPUs (Intel Xeon).", "Our DFT code, r²SCAN single point (24 atoms, 240 k-points, spin-polarised): 96 s on 16 vCPUs (AMD EPYC).", "Together these used 3.3 vCPU-hours."]}}